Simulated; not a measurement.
{"formula": "RbAcTiS4", "space_group": "P2_1/m", "property": "spin–orbit splittings at the band edges", "method": {"name": "r²SCAN with spin–orbit coupling", "program": "dft", "known_error": "In our tests on 11 semiconductors with no atom heavier than tellurium, r²SCAN's split-off energies were typically 5% under the measured ones (in Carrier and Wei, arXiv:cond-mat/0403409), while its gaps are usually too narrow, and its spin splittings have had only one test against measurement (Sakano et al., arXiv:1205.3005)."}, "notes": ["The bands, and so the gap, were made self-consistent with spin–orbit coupling, with no atom moved.", "The crystal has an inversion, which with time reversal keeps every level twofold, so no band's spins are split.", "Coordinates of k are in the reciprocal axes of the conventional cell.", "The remaining notes are on the crystal's structure and ground state.", "The gap in r²SCAN+rVV10 is typically 20 to 30% too narrow, by our tests."], "values": {"r²SCAN_gap_without_the_coupling_eV": 2.58, "r²SCAN_gap_with_the_coupling_eV": 2.57, "valence_top_at": "near k = (0.34, 0, 0.3)", "conduction_bottom_at": "near k = (0.15, 0, 0.01)", "valence_spin_splitting_meV": 0, "valence_spin_splitting_coefficient_α_eV_Å": 0, "conduction_spin_splitting_meV": 0, "conduction_spin_splitting_coefficient_α_eV_Å": 0}, "structure": {"cell": {"a": 6.985, "b": 6.736, "c": 9.031, "beta": 108.01}, "sites": [["Rb", "2e", 0.2166, 0.25, 0.4327], ["Ac", "2e", 0.2663, 0.25, 0.9467], ["Ti", "2e", 0.709, 0.25, 0.8096], ["S", "2e", 0.8977, 0.25, 0.062], ["S", "2e", 0.9101, 0.25, 0.6585], ["S", "4f", 0.5061, 0.0067, 0.2253]], "relaxed_in": "r²SCAN+rVV10", "starting_structure": "a calculated one from the Alexandria database"}, "ground_state": {"method": "r²SCAN+rVV10", "program": "dft", "energy_above_hull_meV_per_atom": 0, "magnetic_order": "none"}, "notes_on_the_results": {"notes": ["Without the coupling, neither edge is a threefold level that lies clear of the other bands, so no split-off energy is given."]}, "run_times": {"this_property": ["r²SCAN single point, 2 runs (14 atoms): 18 s (24 k-points) and 77 s (96 k-points) on 4 vCPUs (Intel Xeon).", "r²SCAN single point with band energies (14 atoms, 24 k-points, bands at 76 k-points): 20 s on 16 vCPUs (Intel Xeon).", "r²SCAN single point with band energies, 2 runs (14 atoms, 24 k-points): 30 s (bands at 11 k-points) and 37 s (bands at 28 k-points) on 4 vCPUs (Intel Xeon).", "r²SCAN+SOC single point with band energies (14 atoms, 24 k-points, with a search for the band edges over many further k-points): 13 min on 16 vCPUs (Intel Xeon).", "Together these used 3.8 vCPU-hours."]}}